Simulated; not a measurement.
{"formula": "Na14Mn2O9", "space_group": "P-3", "property": "barrier to an ion's migration", "of": {"ion": "Na", "charge": 1, "mechanism": "vacancy", "path": "the easiest"}, "method": {"name": "HSE06 in a supercell, on paths from nudged elastic bands in the learned potential PET-OMat", "program": "The DFT code, with UPET 0.3.1 and ASE 3.30 for the paths", "known_error": "In our tests on 21 barriers of charged defects in insulators, nearly all of them vacancies, HSE06 missed the measured one by 0.16 eV on average and was too low in 17, where r²SCAN missed by 0.13 eV; none of those tests was on a magnet."}, "notes": ["The barrier is the least energy, above the lowest form of one isolated vacancy, at which the hops that were found join into an endless path. The energy to make the vacancy, its binding to other defects, and zero-point motion are left out.", "The potential's own figures and the size corrections come from structures that the learned potential PET-OMat relaxed and DFT didn't. The potential was trained on PBE, and has no notion of charge.", "Each energy has its own size correction, for the strain between the defect and its periodic copies, which the potential finds in a cell of 300 atoms.", "HSE06 samples the supercell's whole zone with one special k-point.", "An element's sites are numbered in the order in which the structure lists them.", "The search follows a limited number of forms and hops, and can miss a lower path.", "Fixed settings of the search for hops, unless a run says otherwise: BFGS relaxes the defect's forms to 0.015 eV/Å or for 150 steps, whichever comes first. Each hop is first relaxed halfway along, in up to 5 of the roomiest ways past the atoms in between. Only hops that may bear on a barrier, and a few more, get a band, by one of those ways. Another way gets one only if its middle lies below that band's top, so a lower way can be missed. A band starts with 5 to 9 images between its ends, and has springs of 1 eV/Å² and the improved tangent. FIRE moves it to 0.3 eV/Å or for 25 steps, and then, with its top image climbing and looser limits for the others, to 0.04 eV/Å or for 80 steps. A band that passes a resting place is split there. A top image that hasn't settled is then moved on its own, by BFGS. A hop is given up if its ends relax to other places, if over 0.12 eV/Å is left on its top image, or if an atom jumps over 2.2 Å between images. In a larger cell BFGS relaxes each form and saddle to 0.01 eV/Å or for 110 steps, with a saddle kept from moving along its unstable mode, or along its band if none is found. It counts as lost there if its fastest atom's distance to one of its 4 nearest neighbours changes by over 0.3 Å. Any band still running 120 minutes into the search is stopped, and so is any relaxation at 180 minutes.", "Fixed settings of the denser bands in PET-OMat: up to 12 hops that still have no saddle, and may decide the easiest path or the barrier that was asked for, get such bands from two starts, and keep the lower. Those have 7 to 35 images between their ends, whatever number the run has set, and springs of 5 eV/Å². FIRE moves them whole for up to 250 steps, and only then do their top images climb, by BFGS. They are given up 220 minutes into the search, and in this potential the search's other two limits on time are 180 minutes longer than usual.", "Fixed settings of DFT's correction of a hop: it takes up to 10 quasi-Newton steps, which start from the potential's force constants and move no atom over 0.2 Å. They end once the next is predicted to change the energy by under 0.02 eV, or 0.06 after the last that is allowed, and that change is added. A saddle whose first forces reach 0.15 eV/Å (rms) is also tested by a step off it, if any step is left. HSE06 takes its own such steps after the semilocal functional's, from that one's geometry and force constants wherever it has settled the cell.", "The remaining notes are on the crystal's structure and ground state.", "In our tests on oxides of divalent Mn or Ni, the gap in r²SCAN with a U was mostly too narrow, by up to 1.8 eV.", "r²SCAN+U can choose the wrong magnetic order, or give one to a crystal that really has none."], "caution": "Some of these results are doubtful; see the notes after them.", "values": {"barrier_eV": 0.57, "path_crosses_the_crystal": "in the ab plane", "hops_calculated_in_DFT": [{"between": "Na1 and Na2", "length_Å": 2.71, "saddle_above_the_lowest_form_eV": 0.38}, {"between": "Na1 and Na3", "length_Å": 2.72, "saddle_above_the_lowest_form_eV": 0.45}, {"between": "Na2 and Na2", "length_Å": 2.75, "saddle_above_the_lowest_form_eV": 0.57}, {"between": "Na3 and Na3", "length_Å": 3.21, "direction": "in the ab plane", "saddle_above_the_lowest_form_eV": 0.72}, {"between": "Na2 and Na2", "length_Å": 3.45, "direction": "along ⟨1 −1 0⟩", "saddle_above_the_lowest_form_eV": 0.74}], "neighbours_of_the_moving_ion": {"at_the_limiting_saddle": "2 O at 2.16 Å and 2 Mn at 3.09 Å", "nearest_other_atom_there": "Na at 2.86 Å", "nearest_O_there_had_they_not_moved": "1.95 Å", "nearest_O_when_it_is_on_its_lattice_site": "4 at 2.33 to 2.44 Å"}, "size_correction_in_the_barrier_eV": 0.0, "by_the_learned_potential_alone": {"barrier_eV": 0.59, "energies_along_the_limiting_hop_without_size_correction_eV": [0.36, 0.43, 0.54, 0.59, 0.55, 0.44, 0.36], "limiting_hop_bows_by_Å": 0.0}}, "structure": {"cell": {"a": 6.625, "c": 9.287}, "sites": [["Na", "2c", 0, 0, 0.2522], ["Na", "6g", 0.0398, 0.36, 0.0912], ["Na", "6g", 0.0663, 0.6901, 0.4088], ["Mn", "2d", "1/3", "2/3", 0.7379], ["O", "1a", 0, 0, 0], ["O", "2d", "1/3", "2/3", 0.9615], ["O", "6g", 0.0525, 0.6953, 0.6625]], "relaxed_in": "r²SCAN+U (U = 1.7 eV on Mn)", "starting_structure": "a measured one from the Crystallography Open Database"}, "ground_state": {"method": "r²SCAN+U", "program": "dft", "energy_above_hull_meV_per_atom": 0, "magnetic_order": "ferromagnetic"}, "notes_on_the_results": {"notes": ["The supercell has 75 atoms and repeats every 11.4 Å, with the crystal's lattice held. The vacancy is made by removing Na⁺, against a uniform background charge, so no polaron goes with it. The lattice is r²SCAN+U's, and HSE06's own could give another barrier. The potential has no notion of charge, so its own energies may be those of another charge.", "As the potential relaxes it, without DFT, the vacancy is lowest at Na1. It is 0.36 eV higher at Na2 and 0.38 eV higher at Na3.", "For comparison, r²SCAN+U by the DFT code puts the limiting saddle 0.58 eV above the same form of the vacancy, with the same correction for the cell's size, where HSE06 has 0.57.", "The supercell's net moment is 30.0 μB with the vacancy at rest, and 30.0 at the saddle. Each was started from one pattern of spins, and other states of the spins or orbitals, which weren't searched, could shift the barrier.", "On the vacancy and the saddle as r²SCAN+U had relaxed them, HSE06 found forces of 0.07 and 0.07 eV/Å (rms), for which the change from relaxing, under 0.02 eV, was only estimated.", "Of 14 candidate hops, the potential has a finished band for 9. With no correction for the cell's size, it has the limiting hop's top at 0.59 eV. The lowest hops that this calculation left to the potential are one from Na2 to Na2, of 2.83 Å, with its top at 0.66 eV; one from Na3 to Na3, of 2.79 Å, at 0.74 eV; one from Na3 to Na3, of 2.86 Å, at 0.79 eV. Those with no finished band include one from Na2 to Na3, of 3.62 Å along ⟨101⟩, whose roughly relaxed middle lies at 0.84 eV.", "HSE06's barrier was sought only for the easiest path. In the semilocal functional, the easiest path takes 0.58 eV, and joining hops into one network in all three directions takes 0.72 eV, by a calculation that rests partly on structures which only the potential relaxed.", "To the potential this lattice is squeezed, with a mean pressure of 2.7 GPa, which can shift its own values. PET-OMat learned the oxides and fluorides of Mn with a Hubbard U. PET-OMat takes no spins as input, and learned mostly from parallel ones.", "In the supercell the potential has 0.59 eV for the saddle that limits its own easiest path, and on the same structures, with no atom moved, a second potential, MACE-MPA-0, has 0.58 eV."]}, "run_times": {"this_property": ["PBEsol+U single point (25 atoms, 9 k-points, spin-polarised): 7 s on 4 vCPUs (Intel Xeon).", "HSE06 single point, 9 runs (spin-polarised): from 17 s (25 atoms, 9 k-points) to 2.0 min (74 atoms, 1 k-point, charged cell) on 16 vCPUs (Intel Xeon), summing to 12 min.", "r²SCAN+U single point, 13 runs (spin-polarised): from 11 s (25 atoms, 9 k-points) to 2.0 min (74 atoms, 1 k-point, charged cell) on 4 vCPUs (Intel Xeon), summing to 11 min.", "The learned potential PET-OMat, relaxations and nudged elastic bands for a vacancy's hops, then single points of the smaller cell in MACE-MPA-0 (74 atoms, at least 9 paths, minima and saddles relaxed again with 299 atoms): 3.8 min on 16 vCPUs (AMD EPYC).", "The learned potential PET-OMat, finite-difference Hessian to precondition DFT's steps, 6 runs (74 atoms): 33 to 45 s each on 4 vCPUs (Intel Xeon), summing to 3.8 min.", "Together these used 5.3 vCPU-hours."]}}